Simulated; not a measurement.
{"molecule": "Mo(iPrCp)2H", "what": "The cross section and rate for the ionisation of hydridobis(isopropylcyclopentadienyl)molybdenum by electrons, with its polarisability, in the gas", "formula": "C16H23Mo", "ligands": {"iPrCp": "isopropylcyclopentadienyl"}, "about": "Each species is calculated as one molecule in vacuum, in its lowest form found. Molecules are chosen to fill series, and some have never been made.", "series": ["The ions of MoHX2, in the gas", "The ions of Mo(iPrCp)ₙH, in the gas", "The ions of Mo(iPrCp)₃₋ₙHₙ, in the gas", "The ions of Mo(iPrCp)2Hₙ, in the gas"], "method": {"structure": "The lowest form found of the neutral, a doublet, from starts that the learned potential OrbMol-v2 proposed. It was relaxed in ωB97X-D3(BJ), in PySCF.", "cross_section": "The binary-encounter-Bethe (BEB) model of Kim and Rudd (Phys. Rev. A 50, 3954), a formula with no fitted constant, on the binding and kinetic energies of Hartree–Fock orbitals from PySCF 2.15.1. Those are in def2-TZVP. The level with the largest share (96%) of the orbital that ωB97X-D3(BJ)'s ion lacks is moved to ωB97M-V's vertical ionisation energy, as is any that lies above that, and the others keep Hartree–Fock's energies, which are often too deep. The rates depend strongly on those levels, so they're rougher than the peak. It's the total over all the ions that a collision gives, but leaves out excitation followed by autoionisation. Orbitals of like energies are listed together. Atoms beyond Ne have that basis uncontracted, and SBKJC core potentials, after Huo and Kim (Chem. Phys. Lett. 319, 576). Ionisation from those cores is left out.", "on_G₀W₀'s_levels": "The same sum, on ωB97X-D3(BJ)'s orbitals in that basis, with their binding energies from PySCF's G₀W₀ (density-fitted, by analytic continuation), and with no level moved. Each estimates a band of the photoelectron spectrum, without spin–orbit coupling, though beyond about 20 eV a real band often breaks up into satellites. Levels that DFT puts deeper than 40 eV only keep DFT's energies, and are marked so. A level's make-up is Löwdin's, in the free atoms' orbitals. Each spin has levels of its own, which only roughly stand for the ion's multiplets.", "dipole_and_polarisability": "ωB97M-V without its VV10 term, in PySCF, with all electrons in x2c-TZVPPall and diffuse functions. The polarisability is the electronic part alone, from the dipole in small static fields."}, "checks_against_measurements": ["On 1 measured peak cross section of a transition metal's compound, BEB on Hartree–Fock's levels is off by 0.30 Å² (2.0%), but that is too few to judge. BEB on G₀W₀'s levels is off by 9.7%.", "The rates, and the cross sections away from the peak, aren't checked.", "On 23 measured first photoelectron bands of transition metals' compounds (mostly closed shells), G₀W₀ is off by a mean of 0.25 eV (2.6%) and at most 0.7 eV, which passes the limit of 5% that was set beforehand. Their deeper levels aren't checked.", "On 16 measured polarisabilities (of hydrides, halides, three metallocenes and OsO4), ωB97M-V is off by a mean of 0.31 Å³ (3.6%), which passes the limit of 6% that was set beforehand, as do its trends. It had no case like this one, so this counts as unchecked."], "vertical_ionisation_energy_eV": {"ωB97M-V": 5.92, "PBE0-D3(BJ)": 5.85, "r²SCAN-D4": 5.88, "B2GP-PLYP-D3(BJ)": 5.97}, "Hartree–Fock_orbitals_[binding_eV,kinetic_eV,electrons]": [[6.8, 42.7, 1, "moved to the ionisation energy"], [7.6, 42.0, 1], [8.6, 41.1, 1], [8.9, 32.8, 2], [9.1, 34.8, 1], [9.2, 41.4, 1], [9.7, 34.0, 2], [9.9, 33.6, 2], [10.4, 26.7, 2], [12.5, 31.1, 2], [12.7, 35.5, 5], [13.0, 34.6, 3], [13.2, 33.2, 2], [13.7, 29.5, 2], [14.0, 32.4, 4], [14.4, 34.0, 4], [14.5, 28.8, 4], [15.0, 26.5, 2], [15.2, 32.3, 6], [15.4, 30.4, 2], [15.9, 29.1, 4], [16.8, 26.4, 4], [18.5, 29.8, 4], [19.6, 30.9, 4], [20.2, 35.5, 4], [22.1, 35.9, 4], [25.1, 35.7, 4], [26.1, 40.6, 8], [29.2, 36.0, 4], [31.9, 38.7, 4], [47.7, 50.5, 1], [49.2, 49.1, 3], [50.8, 49.2, 2], [80.7, 32.7, 2], [305.5, 435.9, 32]], "BEB_cross_section_Å²": {"8 eV": 0.429, "10 eV": 1.46, "12 eV": 3.51, "15 eV": 7.48, "20 eV": 16.5, "30 eV": 29.8, "50 eV": 40.8, "70 eV": 43.0, "100 eV": 41.8, "200 eV": 33.0, "500 eV": 19.3, "1000 eV": 11.7}, "its_peak": {"eV": 73, "Å²": 43.1}, "BEB_rate_coefficient_for_Maxwellian_electrons_m³_per_s": {"kT = 2 eV": {"value": 2.2e-15, "with_the_methods'_highest_and_lowest_ionisation_energies": [2.1e-15, 2.2e-15]}, "kT = 3 eV": {"value": 1.2e-14, "with_the_methods'_highest_and_lowest_ionisation_energies": [1.2e-14, 1.2e-14]}, "kT = 5 eV": {"value": 6.6e-14, "with_the_methods'_highest_and_lowest_ionisation_energies": [6.5e-14, 6.6e-14]}, "kT = 10 eV": {"value": 3.1e-13, "with_the_methods'_highest_and_lowest_ionisation_energies": [3.1e-13, 3.1e-13]}}, "on_G₀W₀'s_levels": {"G₀W₀_levels_[binding_eV,kinetic_eV,electrons,make-up]": [[5.8, 43.0, 1, "71% Mo 4d, 27% C 2p"], [6.2, 43.5, 1, "72% Mo 4d, 26% C 2p"], [6.6, 47.8, 1, "83% Mo 4d"], [8.4, 33.6, 2, "86% C 2p"], [8.6, 34.3, 2, "81% C 2p"], [9.3, 35.7, 3, "65% C 2p, 24% Mo 4d"], [9.4, 29.1, 1, "41% H 1s, 28% C 2p"], [9.5, 32.9, 2, "46% C 2p, 27% Mo 4d"], [11.7, 33.1, 3, "62% C 2p, 35% H 1s"], [11.7, 36.3, 5, "76% C 2p, 22% H 1s"], [12.0, 34.5, 4, "74% C 2p, 20% H 1s"], [12.7, 31.7, 4, "76% C 2p, 21% H 1s"], [12.9, 34.6, 4, "72% C 2p, 26% H 1s"], [13.1, 33.7, 2, "72% C 2p, 24% H 1s"], [13.4, 29.3, 4, "63% C 2p, 33% H 1s"], [13.7, 33.8, 4, "69% C 2p, 26% H 1s"], [13.9, 29.8, 6, "74% C 2p"], [14.6, 29.9, 4, "67% C 2p, 26% H 1s"], [15.3, 27.4, 4, "71% C 2p, 20% H 1s"], [16.6, 30.6, 4, "64% C 2p, 20% H 1s"], [17.5, 30.5, 4, "53% C 2p, 26% H 1s"], [17.8, 36.2, 4, "49% C 2p, 25% C 2s"], [19.5, 36.6, 4, "38% C 2p, 33% C 2s"], [22.1, 38.1, 6, "50% C 2s, 25% H 1s"], [22.2, 41.5, 6, "53% C 2s, 30% C 2p"], [25.0, 36.7, 4, "60% C 2s, 20% C 2p"], [26.7, 39.3, 4, "64% C 2s, 22% C 2p"], [43.4, 49.9, 2, "98% Mo 4p", "DFT's"], [44.3, 49.4, 3, "96% Mo 4p", "DFT's"], [45.2, 48.8, 1, "94% Mo 4p", "DFT's"], [71.2, 33.0, 2, "94% Mo 4s", "DFT's"], [279.6, 435.5, 32, "99% C 1s", "DFT's"]], "BEB_cross_section_Å²": {"8 eV": 0.899, "10 eV": 2.63, "12 eV": 5.13, "15 eV": 11.0, "20 eV": 22.0, "30 eV": 37.1, "50 eV": 48.6, "70 eV": 50.5, "100 eV": 48.4, "200 eV": 37.7, "500 eV": 21.8, "1000 eV": 13.2}, "its_peak": {"eV": 69, "Å²": 50.5}, "BEB_rate_coefficient_for_Maxwellian_electrons_m³_per_s": {"kT = 2 eV": 3.5e-15, "kT = 3 eV": 1.8e-14, "kT = 5 eV": 9e-14, "kT = 10 eV": 4e-13}, "agreement": "Its first level, at 5.82 eV, is 2% below ωB97M-V's vertical ionisation energy. Its peak is 17% above that on Hartree–Fock's levels, and its rate at kT = 3 eV is 48% above theirs."}, "in_ωB97M-V": {"dipole_moment_D": 0.63, "mean_polarisability_Å³": 31.4}, "atoms_in_ωB97X-D3(BJ)_Å": "Mo 0.000 0.000 0.000; C 0.213 1.880 1.311; C -0.386 0.896 2.150; C -1.678 1.050 2.926; C -2.666 2.002 2.248; C -2.340 -0.292 3.249; C 0.514 -0.207 2.233; C 1.678 0.091 1.452; C 1.490 1.394 0.877; H -0.221 2.844 1.054; H -1.376 1.511 3.885; H -2.959 1.610 1.261; H -2.237 3.006 2.105; H -3.572 2.114 2.864; H -3.249 -0.134 3.850; H -1.673 -0.951 3.825; H -2.620 -0.813 2.321; H 0.351 -1.114 2.811; H 2.565 -0.534 1.362; H 2.207 1.941 0.267; C -1.250 -0.959 -1.727; C -0.256 -1.888 -1.312; C -0.481 -3.292 -0.791; C -1.912 -3.495 -0.287; C 0.532 -3.663 0.297; C 1.017 -1.258 -1.530; C 0.788 0.051 -2.080; C -0.627 0.229 -2.199; H -2.324 -1.122 -1.679; H -0.322 -3.978 -1.645; H -2.134 -2.787 0.528; H -2.044 -4.519 0.097; H -2.654 -3.342 -1.086; H 0.385 -4.703 0.627; H 0.409 -3.000 1.169; H 1.570 -3.568 -0.057; H 1.991 -1.714 -1.362; H 1.554 0.755 -2.402; H -1.141 1.107 -2.584; H -1.623 -0.073 0.403", "run_times": ["ωB97X-D3(BJ) relaxations of a neutral species, with its vibrations, and its single points in four functionals and with spin–orbit coupling, and its ions at that structure, its Hartree–Fock orbitals and its dipole in small fields, in PySCF (40 atoms): 5,700 s on 32 vCPUs (Intel Xeon).", "ωB97X-D3(BJ) single points of a neutral and its cation, with the neutral's Hartree–Fock orbitals and G0W0 levels, in PySCF (40 atoms): 2,984 s on 32 vCPUs (AMD EPYC)."]}